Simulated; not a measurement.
{"formula": "Ba3Au2P4", "space_group": "C2/m", "property": "plasma frequency and Fermi velocity", "method": {"name": "r²SCAN+rVV10", "program": "The DFT code and BoltzTraP2 26.3.1", "known_error": "In our tests on 28 metals, its plasma frequencies missed the measured ones by 13% in the median and were mostly too high, most of all in the magnets Fe and FeSn, at 1.7 and 2.6 times the measured."}, "notes": ["BoltzTraP2 interpolated the bands from 5468 irreducible k-points. The sums over the Fermi surface are at 300 K, without spin–orbit coupling. The plasma frequency is Drude's, unscreened. All electrons are taken to have one mean free path λ, which isn't calculated. Correlations that make electrons heavier are left out."], "values": {"plasma_frequency_eV": 2.55, "rms_fermi_velocity_1e5_m_per_s": 4.01, "resistivity_times_mean_free_path_1e-16_ohm_m2": 35.1, "lowest_plasma_frequency_eV": 1.28, "highest_plasma_frequency_eV": 3.28, "resistivity_times_mean_free_path_along_best_axis_1e-16_ohm_m2": 25.5, "resistivity_times_mean_free_path_along_worst_axis_1e-16_ohm_m2": 99.0}, "structure": {"cell": {"a": 11.79, "b": 4.41, "c": 8.556, "beta": 93.83}, "sites": [["Ba", "2a", 0, 0, 0], ["Ba", "4i", 0.3349, 0, 0.3281], ["Au", "4i", 0.3891, 0, 0.7242], ["P", "4i", 0.0597, 0, 0.3999], ["P", "4i", 0.2759, 0, 0.9558]], "relaxed_in": "r²SCAN+rVV10", "starting_structure": "a calculated one from the Alexandria database"}, "ground_state": {"method": "r²SCAN+rVV10", "program": "dft", "energy_above_hull_meV_per_atom": 88, "magnetic_order": "none"}, "notes_on_the_results": {"notes": ["The plasma frequency is 3.28 eV along b, 2.65 at 18° from [10−1] and 1.28 along [101], with a root mean square of 2.55. On their own k-mesh, these sums have 0.38 states per eV and atom at the Fermi level.", "The resistivity times λ is 25.5 × 10⁻¹⁶ Ω m² along b, 27.7 at 16° from [10−1] and 99.0 at 2° from [101], with a harmonic mean of 35.1."]}, "run_times": {"this_property": ["r²SCAN+rVV10 single point with band energies, 11 runs (9 atoms, 225 k-points): from 8 s (bands at 112 k-points) to 40 s (bands at 1,823 k-points) on 16 vCPUs, summing to 4.0 min.", "BoltzTraP2, band interpolation and Boltzmann transport, 4 runs (9 atoms, 3 bands): from 3 s (112 irreducible k-points) to 16 s (1,815 irreducible k-points) on 4 vCPUs (AMD EPYC), summing to 26 s.", "BoltzTraP2, band interpolation and Boltzmann transport (9 atoms, 3 bands, 5,468 irreducible k-points): 99 s on 32 vCPUs (AMD EPYC).", "Together these used 2.0 vCPU-hours."]}}